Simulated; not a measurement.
{"material": "amorphous Si₅₂B₃₀Ca₁₀La₈ oxide", "nominal_atomic_percent": {"B": 11.07, "Ca": 3.69, "La": 2.95, "O": 63.1, "Si": 19.19}, "how_its_cells_were_made": "The learned potential PET-MAD-S 1.6 cooled 6 melts of about 99 atoms (starting temperature 4000 to 4400 K) at 110 to 120 K/ps, with its pressure corrected to DFT's, to 45% of their starting temperature, and then to 300 K in a few ps. VASP, in r²SCAN+rVV10 without spin, then relaxed each glass's atoms and volume at 0 K. Springs kept the hot anions from pairing. So fast a quench leaves more disorder than a real glass has, and the composition may really crystallise or unmix.", "cell": "Number 6 of 6. One cell's values scatter about the glass's.", "atoms_in_the_cell": {"B": 11, "Ca": 4, "La": 3, "O": 63, "Si": 19}, "structure": {"method": "A learned potential's quench, last relaxed in r²SCAN+rVV10 by our DFT code.", "cubic_cell_side_angstrom": 10.995, "positions_angstrom": {"B": [[8.27, 2.76, 10.51], [0.77, 1.48, 5.95], [1.48, 7.33, 8.79], [2.5, 5.84, 1.53], [3.4, 10.85, 6.45], [10.75, 6.13, 9.87], [6.17, 9.12, 5.94], [6.55, 10.32, 8.02], [4.29, 5.22, 10.64], [10.56, 4.52, 0.81], [8.98, 0.48, 0.17]], "Ca": [[3.87, 7.63, 6.76], [1.84, 4.03, 10.14], [0.66, 5.81, 6.45], [4.53, 2.23, 8.73]], "La": [[10.19, 9.48, 9.1], [1.48, 2.56, 3.25], [0.84, 9.25, 5.4]], "O": [[0.78, 1.78, 7.29], [4.33, 4.21, 9.8], [4.36, 3.5, 6.6], [1.79, 6.92, 1.09], [10.07, 7.26, 9.92], [9.54, 10.28, 4.62], [5.01, 6.4, 10.62], [10.5, 4.88, 10.43], [7.1, 4.59, 2.46], [0.98, 6.05, 9.16], [1.04, 9.36, 0.48], [1.56, 0.63, 5.31], [2.11, 7.16, 4.96], [9.23, 3.44, 6.65], [3.21, 0.66, 7.6], [6.33, 8.72, 10.73], [8.31, 5.14, 8.22], [6.05, 0.12, 0.85], [8.66, 3.02, 4.06], [8.47, 1.1, 5.98], [10.38, 9.31, 2.42], [2.81, 5.55, 7.26], [8.02, 10.37, 2.43], [3.92, 7.35, 3.03], [7.31, 9.73, 5.47], [4.3, 0.39, 5.55], [0.63, 3.83, 1.22], [2.35, 7.95, 9.69], [10.24, 0.08, 0.38], [5.97, 10.9, 9.19], [5.77, 9.06, 2.41], [6.89, 7.17, 8.87], [1.85, 3.94, 5.4], [4.0, 5.41, 4.9], [8.38, 5.55, 4.58], [6.05, 5.59, 6.93], [10.0, 9.87, 6.87], [2.36, 5.39, 2.83], [8.44, 8.01, 3.74], [5.46, 8.2, 5.36], [10.38, 7.19, 5.28], [9.48, 4.9, 1.57], [2.35, 2.08, 9.41], [10.81, 2.11, 5.11], [6.71, 3.14, 7.5], [3.3, 5.13, 0.67], [7.63, 3.88, 10.94], [7.87, 10.49, 7.79], [1.03, 7.87, 7.67], [3.55, 10.06, 3.35], [3.51, 1.79, 3.36], [5.73, 9.56, 7.26], [7.46, 6.4, 0.47], [3.57, 8.85, 0.96], [8.63, 2.62, 9.19], [0.99, 0.47, 2.31], [8.1, 7.23, 6.5], [5.79, 0.51, 3.44], [2.91, 9.6, 6.4], [8.2, 10.52, 10.54], [8.55, 1.75, 0.39], [1.01, 10.74, 8.94], [6.39, 3.86, 4.91]], "Si": [[9.25, 2.36, 5.42], [6.57, 10.29, 10.57], [3.17, 4.54, 6.06], [7.92, 4.99, 1.11], [7.36, 6.32, 7.6], [8.82, 7.04, 5.0], [2.22, 8.28, 0.29], [1.78, 1.0, 8.37], [9.04, 9.47, 3.33], [4.22, 0.48, 3.93], [6.44, 7.13, 10.44], [5.87, 4.06, 6.41], [7.63, 4.28, 3.96], [8.25, 3.55, 7.92], [3.06, 6.36, 3.97], [0.24, 10.36, 1.49], [6.42, 10.54, 2.36], [4.18, 8.84, 2.49], [8.63, 10.46, 6.15]]}}, "density": {"method": "The volume that VASP's r²SCAN+rVV10 gave after the learned potential's quench.", "known_error": "It was 4% from the measured density (root mean square) in 45 oxide glasses and dense films.", "g_per_cm3": 2.8}, "thermal_conductivity": {"method": "Calculated by the harmonic theory of Allen and Feldman, in r²SCAN+rVV10 without spin, by our plane-wave PAW DFT code. That relaxed the cell's atoms again at its volume, to 0.003 eV/Å, and found its force constants by perturbation theory, at 500 eV and Γ. They were interpolated to 4×4×4 wavevectors, with the long-ranged forces of the Born charges. A mode's diffusivity sums its couplings to the others by the heat flux, and we gave that sum's delta function a Gaussian's standard deviation of 1.5 meV, which is four spacings of the lower half of the modes. The modes have Bose–Einstein statistics, and the structure is frozen at every temperature. Anharmonicity, the long free paths of sound waves, any electrons' heat and a film's interfaces are left out.", "known_error": "It usually reads low, and it failed its check on films. For about 55 bulk oxide glasses at room temperature, it gave a median 0.8 of the measured value, and 0.65 to 1.1 for eight in ten. About a quarter of those were measured as diffusivities, which we multiplied by our own heat capacities. For 19 oxide and nitride films the median was 0.8 too, but that range was 0.5 to 1.6, and it predicted the changes between one laboratory's films no better than assuming none. In–Zn and In–Ga–Zn oxides read 0.45 to 0.75, and no oxide of Hf or Zr could be checked. Other temperatures are nearly unchecked, and the cold values can be much lower still, as Si₃N₄'s was at 100 K.", "at_300_k_w_per_m_k": 0.672, "along_x_y_and_z_at_300_k_w_per_m_k": [0.625, 0.625, 0.766], "by_temperature_w_per_m_k": {"100 K": 0.356, "150 K": 0.478, "200 K": 0.563, "250 K": 0.625, "300 K": 0.672, "400 K": 0.738, "500 K": 0.781, "600 K": 0.81}}, "dielectric_response": {"method": "Perturbation theory in r²SCAN+rVV10 by our DFT code, on a shifted 2×2×2 mesh, with the ions' part from the harmonic modes at Γ. One soft mode can dominate that part in a cell.", "known_error": "These weren't themselves checked against measurements. In 356 oxide cells both constants were a median 2% above those of a method in VASP, whose static constant erred by about 25% against measured oxides. That one was 1.6 to 1.8 times too high for five of nine films with much La or Zr, and only 0.4 to 0.6 of the four highest measured constants, those of Nb₂O₅, SrTa₂O₆, LaLuO₃ and a bismuth borate.", "electronic_dielectric_constant": 2.5, "static_dielectric_constant": 6.34, "mean_born_charges_e": {"B": 2.2, "Ca": 2.33, "La": 3.84, "O": -1.7, "Si": 3.27}}, "run_times": ["r²SCAN+rVV10 relaxation, perturbation theory with a field and Allen–Feldman sums in our DFT code (100 atoms): 318 s on 16 vCPUs (AMD EPYC)."]}